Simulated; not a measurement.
{"formula": "Zr2FeAu", "space_group": "P4/mmm", "property": "orbital make-up of the electronic states", "method": {"name": "r²SCAN, with Löwdin's projections of the states", "program": "our DFT code", "known_error": "In our tests on 61 crystals, our DFT code and VASP agreed within 0.05 eV on a centre and 1 point on a share nine times in ten, but another choice of orbitals often changes a share by 10 to 60% of itself, and typically moves a centre by 0.1 eV, or by 0.3 for an early metal's d and 0.7 for a metal's p."}, "notes": ["Our DFT code projects the states on free atoms' orbitals, made orthogonal by Löwdin's method, and our own script averages over energy, so counts and shares are approximate.", "A shell's centre is the mean energy of the middle 80% of its filled states, over all its element's atoms, and its marks are the means around their 10% and 90% points. Its count includes its share of the bonds, so a formally empty shell has one too.", "Energies are from the Fermi level, and states are counted down to −12 eV, or −17 for Zr 4d. A shell may have gaps between its marks, so its centre is a mean and needn't be a level. Weight in a distant band can pull a mark far out, and the centre too.", "Densities of states are of both spins, and are converged to about 5%, except beside narrow peaks and in dips. Those at the Fermi level are averaged over about 0.1 eV, so beside a steep edge they take in its tail.", "The rest of the states lies in shells that aren't named, such as most elements' outer s, or in no orbital, as between the atoms. Most metals' empty p shells aren't projected on, so their neighbours' counts and shares take in part of that weight.", "These states are calculated without spin–orbit coupling, which would split Au 5d.", "The remaining notes are on the crystal's structure and ground state.", "r²SCAN puts the magnetic metals Cr, Fe and Co too low in energy beside many of their compounds, so one that has been made can seem unstable, most of all where that element is among its competing phases.", "r²SCAN can give a metal moments that are too large, or that the real one lacks, and can choose the wrong order."], "structure": {"cell": {"a": 3.289, "c": 6.801}, "sites": [["Zr", "2g", 0, 0, 0.2279], ["Fe", "1c", 0.5, 0.5, 0], ["Au", "1d", 0.5, 0.5, 0.5]], "relaxed_in": "r²SCAN", "starting_structure": "a calculated one from the Alexandria database"}, "values": {"filled_shells": {"Zr 4d": {"electrons_per_atom": 3.1, "centre_eV": -2.23, "lower_mark_eV": -5.3, "upper_mark_eV": -0.4}, "Fe 3d": {"electrons_per_atom": 6.8, "centre_eV": -2.02, "lower_mark_eV": -3.2, "upper_mark_eV": -0.7}, "Au 5d": {"electrons_per_atom": 9.5, "centre_eV": -5.32, "lower_mark_eV": -6.0, "upper_mark_eV": -3.8}}, "states_at_the_fermi_level_per_eV_per_atom": 0.74, "mean_states_per_eV_per_atom_in_ranges_from_the_fermi_level": {"−1.5 to 0 eV": 0.92, "−0.3 to 0 eV": 0.8, "0 to 0.3 eV": 0.78, "0 to 1.5 eV": 0.82}, "shares_at_the_fermi_level_percent": {"Zr 4d": 55, "Fe 3d": 18, "Au 5d": 5, "the rest": 22}, "states_at_the_fermi_level_per_eV_per_atom_of_its_element": {"Zr 4d": 0.81, "Fe 3d": 0.55, "Au 5d": 0.14}}, "ground_state": {"method": "r²SCAN", "program": "our DFT code", "energy_above_hull_meV_per_atom": 74, "magnetic_order": "antiferromagnetic"}, "notes_on_the_results": {"notes": ["Within 1.5 eV of the Fermi level the density of states, per eV and atom and averaged over about 0.1 eV, is highest (1.23) at −1.00 eV. It stays above half of that from −1.53 to +1.28 eV, which reaches beyond those 1.5 eV. Within 1.5 eV of the Fermi level it is lowest (0.57) at +1.35 eV."]}, "run_times": {"this_property": ["Our DFT code, r²SCAN single point with density of states (8 atoms, 363 k-points, 2,000-point k-mesh for the density of states, spin-polarised): 20 s on 16 vCPUs (AMD EPYC)."]}}